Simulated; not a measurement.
{"series": "Single impacts of Ar at 25 eV on bare TiN(100), after adding 22.4 F per nm² (half of it buried), along the normal", "what_changes": "the aim", "about": "These values are gathered from the members' own records, and the series may have further members that aren't given here. A pair of members is compared in the methods that have both. The methods disagree on it if two put it in opposite orders, each by more than any stated margin, and it's otherwise too close to tell if one is within that margin. Signs are counted likewise. A percentage is null where the mean size is within the margin. Agreement between methods doesn't show that they're right.", "quantities": [{"quantity": "the share of its energy that the projectile takes away, in %", "methods_and_checks": ["Each value is from one trajectory of a neutral atom into a slab at rest, by Born–Oppenheimer dynamics in VASP in the functional that is named. It hasn't been checked against measurements. The periodic cells are small, which can change what leaves and the damage. Such cells were tested against much larger ones with Ar, on a learned potential. Where either cell lost an atom off its top, both lost as many in about 70%. The counts of broken bonds differed by 28% of their mean. Bonds are judged by distance."], "members": [{"member": "a point 0.1 Å from the highest Ti atom", "note": "In r²SCAN: The Ar is reflected, and keeps 1.54 eV (6.2% of its energy). Nothing else leaves within 583 fs. No bond is left broken or new. Its own record lists a doubt.", "r²SCAN": 6.2}, {"member": "point 1 of an evenly scattered sequence", "note": "In r²SCAN: The Ar is reflected, and keeps 1.81 eV (7.3% of its energy). Nothing else leaves within 259 fs. Once relaxed, atoms of the slab that have moved by over 1 Å: 2 F (the deepest began 1.7 Å above the host's top). The furthest move is 3.45 Å. Bonds between its remaining atoms that are broken: 1 Ti–F. New ones: 3 Ti–F (1.93 to 2.45 Å). Its own record lists a doubt.", "r²SCAN": 7.3}]}, {"quantity": "the projectile's greatest depth beneath the host's highest atom, in Å", "methods_and_checks": ["Each value is from one trajectory of a neutral atom into a slab at rest, by Born–Oppenheimer dynamics in VASP in the functional that is named. It hasn't been checked against measurements."], "members": [{"member": "a point 0.1 Å from the highest Ti atom", "note": "Its own record lists a doubt.", "r²SCAN": -2.63}, {"member": "point 1 of an evenly scattered sequence", "note": "Its own record lists a doubt.", "r²SCAN": -0.91}]}, {"quantity": "the greatest kinetic energy of any of the slab's atoms, in eV", "methods_and_checks": ["Each value is from one trajectory of a neutral atom into a slab at rest, by Born–Oppenheimer dynamics in VASP in the functional that is named. It hasn't been checked against measurements."], "members": [{"member": "a point 0.1 Å from the highest Ti atom", "note": "Its own record lists a doubt.", "r²SCAN": 13.59}, {"member": "point 1 of an evenly scattered sequence", "note": "Its own record lists a doubt.", "r²SCAN": 7.19}]}, {"quantity": "the potential energy at the step with the greatest force on the projectile, in eV", "methods_and_checks": ["Single points in VASP on structures from one r²SCAN trajectory for each member, counted from the slab at rest and the projectile far away. All the methods share those structures, and what an impact leaves is partly chance, so their agreement doesn't make a jump between members a trend. No such energy has been checked against a measurement."], "members": [{"member": "a point 0.1 Å from the highest Ti atom", "note": "Its own record lists a doubt.", "r²SCAN": 13.77, "r²SCAN+rVV10": 13.61, "PBEsol": 13.14, "RPBE": 14.2}, {"member": "point 1 of an evenly scattered sequence", "note": "Its own record lists a doubt.", "r²SCAN": 6.32, "r²SCAN+rVV10": 6.15, "PBEsol": 5.88, "RPBE": 6.85}], "agreement": {"margin": 0.2, "all methods": {"on_each_member's_sign": {"agree": 2, "disagree": 0}, "on_each_pair's_order": {"agree": 1, "disagree": 0}}, "r²SCAN+rVV10 against r²SCAN": {"on_each_member's_sign": {"agree": 2, "disagree": 0}, "on_each_pair's_order": {"agree": 1, "disagree": 0}, "mean_difference": -0.165, "mean_absolute_difference_as_percent_of_the_mean_size": 1.6, "mean_absolute_difference_in_changes_between_members_as_percent_of_their_mean_size": 0.1}, "PBEsol against r²SCAN": {"on_each_member's_sign": {"agree": 2, "disagree": 0}, "on_each_pair's_order": {"agree": 1, "disagree": 0}, "mean_difference": -0.535, "mean_absolute_difference_as_percent_of_the_mean_size": 5.3, "mean_absolute_difference_in_changes_between_members_as_percent_of_their_mean_size": 2.6}, "RPBE against r²SCAN": {"on_each_member's_sign": {"agree": 2, "disagree": 0}, "on_each_pair's_order": {"agree": 1, "disagree": 0}, "mean_difference": 0.48, "mean_absolute_difference_as_percent_of_the_mean_size": 4.8, "mean_absolute_difference_in_changes_between_members_as_percent_of_their_mean_size": 1.3}}}]}